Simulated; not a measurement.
{"material": "Cr(110) on MoO₂(010) (tugarinovite structure)", "family": "metal films on metallic oxides", "design": {"metal": "Cr(110)", "substrate": "MoO2(010)"}, "interface": "Cr(110) on MoO₂(010) (tugarinovite structure)", "metal_structure": "bcc", "model": "A clean film on a clean face, at 0 K. It is strained to a common cell with at least six of its atoms to a layer, and never to a smaller one or a multiple of that, even where the two lattices match, so it usually meets the face at many different sites. The work of adhesion is the work to part them, or twice the metal's surface energy if that is less. The contact angle follows from it by the Young–Dupré equation.", "method": "r²SCAN+rVV10 with PAW at 450 eV, in our DFT code. The learned potential PET-MAD searched for the face's reconstruction and the film's placing, and DFT relaxed the lowest that it found, with the ceramic's lower half held and the film's outer layers rigid. There is no dipole correction. Each material's crystal and surface energy, and an insulator's band edges, were calculated once beforehand, and aren't among this design's timed runs.", "check_against_measurements": {"summary": "No measurement of wetting was found for these crystals, so the values are unchecked. On insulating oxides and halides, the same method's changes were 0.73 J/m² off, against 0.84 for predicting none.", "properties": {}}, "known_limit": "The work to part is the strained film's, while the metal's surface energy is the unstrained one. The contact angle, the cap on the work of adhesion and any interface energy therefore mix the two, and may be biased where the strain changes the film's area by over 5%, as it does in this cell. The size of that bias wasn't calculated. There is no Hubbard U, and no spin unless the metal is a magnet, so the oxide's metal ions at the cut face may be poorly described.", "warnings": ["This method makes chromium far too magnetic, with 2.4 to 2.8 μB inside test films and a lattice constant of 2.945 Å in our DFT code, and 2.7 μB and 2.950 Å for the crystal in VASP, against a measured 0.62 μB and 2.884 Å (as quoted by Harris-Lee et al. 2021, arXiv:2103.02532). Held nonmagnetic, in cells of other strains, its surface energy was a quarter higher, and its work to part about 0.1 J/m² higher on three oxides and 1.0 higher on one nitride. So its values needn't be real chromium's.", "The pair was screened for reactions by a potential with no spin, which can miss this metal's."], "caution": "Some of these results are doubtful; see the notes after them.", "work_of_adhesion_J_per_m2": 3.16, "work_to_part_J_per_m2": 3.16, "work_to_part_before_sides_relax_J_per_m2": 5.25, "work_to_part_by_PET_MAD_J_per_m2": 2.85, "given_back_as_sides_relax_J_per_m2": {"film": 0.12, "ceramic": 1.98}, "contact_angle_degrees": 90, "metal_surface_energy_J_per_m2": 3.13, "ceramic_surface_energy_mean_of_both_faces_J_per_m2": 2.05, "first_layer_above_highest_ceramic_atom_angstrom": 1.32, "first_layer_to_nearest_ceramic_atom": {"Cr–O": {"least_angstrom": 1.89, "mean_angstrom": 2.05, "film_atoms": 24, "film_atoms_near_the_least": 23, "near_means_within_angstrom": 0.35}, "Cr–Mo": {"least_angstrom": 2.49, "mean_angstrom": 2.92, "film_atoms": 24, "film_atoms_near_the_least": 12, "near_means_within_angstrom": 0.35}}, "in_the_top_angstrom_of_a_cell_of_the_bare_face": "2 O", "area_angstrom2": 134.3, "film_principal_strains": [-0.041, -0.0487], "angle_as_laid_between_film_shortest_in_plane_bond_and_face_shortest_repeat_degrees": 4.7, "k_mesh": [5, 1, 1], "crystals": ["MoO₂ is indexed in P21/c, with a = 5.522 Å, b = 4.864 Å, c = 5.625 Å, β = 120.2°, as DFT relaxed it. It started from the Materials Project's entry mp-559140, which PET-MAD relaxed first."], "structure_relaxed_by_PET_MAD": {"cell_angstrom": [[-5.625, 0.0, 0.0], [2.623, -23.872, 0.0], [0.0, 0.0, 28.04]], "elements": ["O", "O", "O", "O", "O", "O", "O", "O", "O", "O", "Mo", "Mo", "Mo", "Mo", "Mo", "Mo", "Mo", "Mo", "Mo", "Mo", "O", "O", "O", "O", "O", "O", "O", "O", "O", "O", "O", "O", "O", "O", "O", "O", "O", "O", "O", "O", "Mo", "Mo", "Mo", "Mo", "Mo", "Mo", "Mo", "Mo", "Mo", "Mo", "O", "O", "O", "O", "O", "O", "O", "O", "O", "O", "O", "O", "O", "O", "O", "O", "O", "O", "O", "O", "Mo", "Mo", "Mo", "Mo", "Mo", "Mo", "Mo", "Mo", "Mo", "Mo", "O", "O", "O", "O", "O", "O", "O", "O", "O", "O", "O", "O", "O", "O", "O", "O", "O", "O", "O", "O", "Mo", "Mo", "Mo", "Mo", "Mo", "Mo", "Mo", "Mo", "Mo", "Mo", "O", "O", "O", "O", "O", "O", "O", "O", "O", "O", "Cr", "Cr", "Cr", "Cr", "Cr", "Cr", "Cr", "Cr", "Cr", "Cr", "Cr", "Cr", "Cr", "Cr", "Cr", "Cr", "Cr", "Cr", "Cr", "Cr", "Cr", "Cr", "Cr", "Cr", "Cr", "Cr", "Cr", "Cr", "Cr", "Cr", "Cr", "Cr", "Cr", "Cr", "Cr", "Cr", "Cr", "Cr", "Cr", "Cr", "Cr", "Cr", "Cr", "Cr", "Cr", "Cr", "Cr", "Cr", "Cr", "Cr", "Cr", "Cr", "Cr", "Cr", "Cr", "Cr", "Cr", "Cr", "Cr", "Cr", "Cr", "Cr", "Cr", "Cr", "Cr", "Cr", "Cr", "Cr", "Cr", "Cr", "Cr", "Cr", "Cr", "Cr", "Cr", "Cr", "Cr", "Cr", "Cr", "Cr", "Cr", "Cr", "Cr", "Cr", "Cr", "Cr", "Cr", "Cr", "Cr", "Cr", "Cr", "Cr", "Cr", "Cr", "Cr", "Cr"], "positions_angstrom": [[-1.439, -21.443, 5.5], [-1.363, -11.894, 5.5], [1.412, -16.669, 5.5], [-1.287, -2.346, 5.5], [-4.137, -7.12, 5.5], [-0.859, -18.63, 5.949], [-0.783, -9.082, 5.949], [-3.634, -13.856, 5.949], [1.915, -23.405, 5.949], [-3.558, -4.307, 5.949], [0.641, -17.806, 6.766], [0.717, -8.257, 6.766], [-2.133, -13.031, 6.766], [-2.209, -22.58, 6.766], [-2.057, -3.482, 6.766], [-1.007, -20.269, 6.934], [-0.931, -10.72, 6.934], [-3.782, -15.495, 6.934], [-0.855, -1.171, 6.934], [-3.706, -5.946, 6.934], [0.74, -19.678, 7.657], [0.816, -10.129, 7.657], [-2.034, -14.903, 7.657], [-4.733, -0.58, 7.657], [-1.958, -5.354, 7.657], [-3.325, -17.217, 7.828], [-3.249, -7.668, 7.828], [-0.474, -12.443, 7.828], [-0.55, -21.992, 7.828], [-0.398, -2.894, 7.828], [2.284, -22.03, 8.226], [-3.265, -12.482, 8.226], [-0.49, -17.256, 8.226], [-3.189, -2.933, 8.226], [-0.414, -7.707, 8.226], [-2.167, -19.623, 8.269], [-2.091, -10.074, 8.269], [0.684, -14.848, 8.269], [-2.015, -0.525, 8.269], [-4.865, -5.299, 8.269], [1.822, -20.396, 9.26], [-3.727, -10.847, 9.26], [-0.952, -15.622, 9.26], [-3.651, -1.298, 9.26], [-0.876, -6.073, 9.26], [-2.12, -17.788, 9.29], [-2.044, -8.239, 9.29], [0.731, -13.014, 9.29], [0.655, -22.563, 9.29], [-4.818, -3.465, 9.29], [1.833, -18.571, 10.223], [-3.716, -9.022, 10.223], [-0.942, -13.796, 10.223], [-1.018, -23.345, 10.223], [-0.866, -4.247, 10.223], [-2.548, -16.169, 10.324], [-2.472, -6.62, 10.324], [0.303, -11.395, 10.324], [0.227, -20.944, 10.324], [-5.246, -1.846, 10.324], [-2.574, -20.941, 10.661], [-2.514, -11.367, 10.647], [0.275, -16.168, 10.655], [-2.45, -1.874, 10.653], [0.321, -6.629, 10.659], [-0.962, -18.574, 10.778], [-0.919, -9.004, 10.744], [-3.751, -13.792, 10.715], [1.79, -23.348, 10.76], [-3.701, -4.27, 10.724], [0.721, -17.785, 11.713], [0.753, -8.264, 11.681], [-2.081, -13.005, 11.649], [-2.182, -22.59, 11.727], [-2.015, -3.529, 11.649], [-0.951, -20.406, 11.784], [-0.932, -10.81, 11.74], [-3.759, -15.602, 11.745], [-0.844, -1.348, 11.719], [-3.709, -6.092, 11.734], [0.854, -19.653, 12.654], [0.75, -10.062, 12.642], [-2.087, -14.801, 12.602], [-4.79, -0.566, 12.64], [-2.021, -5.318, 12.633], [-3.372, -17.21, 12.869], [-3.309, -7.731, 12.767], [-0.504, -12.471, 12.698], [-0.628, -22.073, 12.894], [-0.447, -2.999, 12.725], [2.116, -22.285, 13.294], [-3.271, -12.442, 13.124], [-0.449, -17.044, 13.172], [-3.286, -3.063, 13.154], [-0.474, -7.703, 13.223], [-1.79, -19.4, 13.315], [-2.007, -10.043, 13.274], [0.804, -14.75, 13.177], [-1.984, -0.751, 13.211], [-4.818, -5.401, 13.221], [2.308, -20.453, 13.727], [-3.698, -10.749, 14.114], [-0.878, -15.293, 14.126], [-3.67, -1.373, 14.085], [-0.908, -6.015, 14.137], [-1.979, -17.547, 14.255], [-2.145, -8.216, 14.262], [0.718, -12.936, 14.163], [0.425, -22.997, 14.292], [-4.939, -3.645, 14.186], [2.243, -18.903, 15.151], [-4.15, -8.916, 15.176], [-1.333, -13.338, 15.063], [-1.564, -23.532, 15.167], [-1.322, -4.048, 15.084], [-2.804, -15.522, 15.106], [-2.823, -6.25, 15.098], [-5.593, -11.159, 15.111], [0.846, -21.052, 15.142], [-5.588, -1.864, 15.12], [-7.129, -2.5, 16.312], [-7.144, -6.724, 16.486], [-7.114, -10.458, 16.325], [-7.235, -14.6, 16.466], [-7.387, -18.516, 16.485], [-7.372, -22.278, 16.531], [-9.907, -2.621, 16.394], [-9.959, -6.511, 16.35], [-9.923, -10.531, 16.466], [-4.396, -14.573, 16.291], [-4.582, -18.362, 16.539], [-4.514, -22.458, 16.543], [-5.794, -0.438, 16.398], [-5.7, -4.713, 16.418], [-5.683, -8.432, 16.41], [-5.755, -12.586, 16.463], [-5.919, -16.581, 16.466], [-6.007, -20.407, 16.472], [-8.545, -0.556, 16.412], [-8.518, -4.527, 16.289], [-8.457, -8.691, 16.598], [-8.544, -12.472, 16.301], [-8.718, -16.557, 16.634], [-8.778, -20.51, 16.34], [-7.136, -0.588, 18.425], [-7.167, -4.574, 18.378], [-7.148, -8.577, 18.494], [-7.216, -12.533, 18.407], [-7.295, -16.528, 18.484], [-7.366, -20.449, 18.509], [-9.961, -0.593, 18.405], [-9.962, -4.556, 18.405], [-9.995, -8.55, 18.469], [-4.384, -12.564, 18.402], [-4.485, -16.482, 18.478], [-4.555, -20.46, 18.457], [-5.749, -2.585, 18.373], [-5.76, -6.555, 18.462], [-5.79, -10.55, 18.424], [-5.836, -14.537, 18.425], [-5.942, -18.49, 18.501], [-5.936, -22.465, 18.442], [-8.544, -2.56, 18.383], [-8.59, -6.555, 18.434], [-8.584, -10.593, 18.462], [-8.659, -14.503, 18.43], [-8.758, -18.534, 18.509], [-8.731, -22.43, 18.461], [-7.166, -2.582, 20.457], [-7.198, -6.561, 20.457], [-7.229, -10.54, 20.457], [-7.261, -14.518, 20.457], [-7.293, -18.497, 20.457], [-7.324, -22.476, 20.457], [-9.979, -2.582, 20.457], [-10.01, -6.561, 20.457], [-10.042, -10.54, 20.457], [-4.448, -14.518, 20.457], [-4.48, -18.497, 20.457], [-4.512, -22.476, 20.457], [-5.744, -0.593, 20.457], [-5.776, -4.572, 20.457], [-5.807, -8.55, 20.457], [-5.839, -12.529, 20.457], [-5.871, -16.508, 20.457], [-5.902, -20.486, 20.457], [-8.556, -0.593, 20.457], [-8.588, -4.572, 20.457], [-8.62, -8.55, 20.457], [-8.652, -12.529, 20.457], [-8.683, -16.508, 20.457], [-8.715, -20.486, 20.457], [-7.15, -0.593, 22.54], [-7.182, -4.572, 22.54], [-7.214, -8.55, 22.54], [-7.245, -12.529, 22.54], [-7.277, -16.508, 22.54], [-7.309, -20.486, 22.54], [-9.963, -0.593, 22.54], [-9.994, -4.572, 22.54], [-10.026, -8.55, 22.54], [-4.433, -12.529, 22.54], [-4.464, -16.508, 22.54], [-4.496, -20.486, 22.54], [-5.76, -2.582, 22.54], [-5.791, -6.561, 22.54], [-5.823, -10.54, 22.54], [-5.855, -14.518, 22.54], [-5.886, -18.497, 22.54], [-5.918, -22.476, 22.54], [-8.572, -2.582, 22.54], [-8.604, -6.561, 22.54], [-8.636, -10.54, 22.54], [-8.667, -14.518, 22.54], [-8.699, -18.497, 22.54], [-8.731, -22.476, 22.54]]}, "structure_relaxed_by_DFT": {"cell_angstrom": [[-5.625, 0.0, 0.0], [2.623, -23.872, 0.0], [0.0, 0.0, 28.04]], "elements": ["O", "O", "O", "O", "O", "O", "O", "O", "O", "O", "Mo", "Mo", "Mo", "Mo", "Mo", "Mo", "Mo", "Mo", "Mo", "Mo", "O", "O", "O", "O", "O", "O", "O", "O", "O", "O", "O", "O", "O", "O", "O", "O", "O", "O", "O", "O", "Mo", "Mo", "Mo", "Mo", "Mo", "Mo", "Mo", "Mo", "Mo", "Mo", "O", "O", "O", "O", "O", "O", "O", "O", "O", "O", "O", "O", "O", "O", "O", "O", "O", "O", "O", "O", "Mo", "Mo", "Mo", "Mo", "Mo", "Mo", "Mo", "Mo", "Mo", "Mo", "O", "O", "O", "O", "O", "O", "O", "O", "O", "O", "O", "O", "O", "O", "O", "O", "O", "O", "O", "O", "Mo", "Mo", "Mo", "Mo", "Mo", "Mo", "Mo", "Mo", "Mo", "Mo", "O", "O", "O", "O", "O", "O", "O", "O", "O", "O", "Cr", "Cr", "Cr", "Cr", "Cr", "Cr", "Cr", "Cr", "Cr", "Cr", "Cr", "Cr", "Cr", "Cr", "Cr", "Cr", "Cr", "Cr", "Cr", "Cr", "Cr", "Cr", "Cr", "Cr", "Cr", "Cr", "Cr", "Cr", "Cr", "Cr", "Cr", "Cr", "Cr", "Cr", "Cr", "Cr", "Cr", "Cr", "Cr", "Cr", "Cr", "Cr", "Cr", "Cr", "Cr", "Cr", "Cr", "Cr", "Cr", "Cr", "Cr", "Cr", "Cr", "Cr", "Cr", "Cr", "Cr", "Cr", "Cr", "Cr", "Cr", "Cr", "Cr", "Cr", "Cr", "Cr", "Cr", "Cr", "Cr", "Cr", "Cr", "Cr", "Cr", "Cr", "Cr", "Cr", "Cr", "Cr", "Cr", "Cr", "Cr", "Cr", "Cr", "Cr", "Cr", "Cr", "Cr", "Cr", "Cr", "Cr", "Cr", "Cr", "Cr", "Cr", "Cr", "Cr"], "positions_angstrom": [[-1.439, -21.443, 5.5], [-1.363, -11.894, 5.5], [1.412, -16.669, 5.5], [-1.287, -2.346, 5.5], [-4.137, -7.12, 5.5], [-0.859, -18.63, 5.949], [-0.783, -9.082, 5.949], [-3.634, -13.856, 5.949], [1.915, -23.405, 5.949], [-3.558, -4.307, 5.949], [0.641, -17.806, 6.766], [0.717, -8.257, 6.766], [-2.133, -13.031, 6.766], [-2.209, -22.58, 6.766], [-2.057, -3.482, 6.766], [-1.007, -20.269, 6.934], [-0.931, -10.72, 6.934], [-3.782, -15.495, 6.934], [-0.855, -1.171, 6.934], [-3.706, -5.946, 6.934], [0.74, -19.678, 7.657], [0.816, -10.129, 7.657], [-2.034, -14.903, 7.657], [-4.733, -0.58, 7.657], [-1.958, -5.354, 7.657], [-3.325, -17.217, 7.828], [-3.249, -7.668, 7.828], [-0.474, -12.443, 7.828], [-0.55, -21.992, 7.828], [-0.398, -2.894, 7.828], [2.284, -22.03, 8.226], [-3.265, -12.482, 8.226], [-0.49, -17.256, 8.226], [-3.189, -2.933, 8.226], [-0.414, -7.707, 8.226], [-2.167, -19.623, 8.269], [-2.091, -10.074, 8.269], [0.684, -14.848, 8.269], [-2.015, -0.525, 8.269], [-4.865, -5.299, 8.269], [1.822, -20.396, 9.26], [-3.727, -10.847, 9.26], [-0.952, -15.622, 9.26], [-3.651, -1.298, 9.26], [-0.876, -6.073, 9.26], [-2.12, -17.788, 9.29], [-2.044, -8.239, 9.29], [0.731, -13.014, 9.29], [0.655, -22.563, 9.29], [-4.818, -3.465, 9.29], [1.833, -18.571, 10.223], [-3.716, -9.022, 10.223], [-0.942, -13.796, 10.223], [-1.018, -23.345, 10.223], [-0.866, -4.247, 10.223], [-2.548, -16.169, 10.324], [-2.472, -6.62, 10.324], [0.303, -11.395, 10.324], [0.227, -20.944, 10.324], [-5.246, -1.846, 10.324], [-2.553, -20.937, 10.675], [-2.524, -11.358, 10.656], [0.273, -16.155, 10.674], [-2.454, -1.883, 10.644], [0.318, -6.624, 10.671], [-0.94, -18.541, 10.758], [-0.925, -9.003, 10.75], [-3.758, -13.78, 10.717], [1.785, -23.346, 10.757], [-3.707, -4.278, 10.724], [0.736, -17.782, 11.71], [0.755, -8.257, 11.688], [-2.084, -13.001, 11.646], [-2.137, -22.576, 11.716], [-2.014, -3.536, 11.639], [-0.921, -20.387, 11.787], [-0.944, -10.798, 11.737], [-3.748, -15.593, 11.732], [-0.87, -1.33, 11.712], [-3.713, -6.085, 11.749], [0.873, -19.615, 12.643], [0.73, -10.046, 12.631], [-2.084, -14.793, 12.606], [-4.823, -0.56, 12.648], [-2.01, -5.321, 12.63], [-3.333, -17.221, 12.846], [-3.276, -7.74, 12.752], [-0.488, -12.466, 12.679], [-0.524, -22.048, 12.813], [-0.434, -2.991, 12.692], [2.233, -22.243, 13.207], [-3.251, -12.467, 13.119], [-0.382, -17.038, 13.2], [-3.264, -3.075, 13.112], [-0.44, -7.71, 13.233], [-1.726, -19.328, 13.249], [-2.031, -10.066, 13.266], [0.815, -14.757, 13.192], [-2.073, -0.76, 13.164], [-4.829, -5.375, 13.212], [2.366, -20.384, 13.694], [-3.736, -10.794, 14.076], [-0.88, -15.312, 14.069], [-3.737, -1.448, 14.06], [-0.917, -6.042, 14.141], [-1.953, -17.484, 14.225], [-2.118, -8.212, 14.251], [0.723, -12.927, 14.118], [0.622, -22.947, 14.231], [-4.912, -3.579, 14.137], [2.383, -18.969, 15.192], [-4.06, -8.996, 15.179], [-1.285, -13.379, 15.127], [-1.231, -23.504, 15.042], [-1.194, -4.06, 15.051], [-2.732, -15.596, 15.134], [-2.767, -6.276, 15.108], [-5.569, -11.19, 15.159], [0.958, -21.074, 15.163], [-5.514, -1.812, 15.13], [-7.096, -2.53, 16.35], [-7.104, -6.674, 16.548], [-6.992, -10.47, 16.392], [-7.144, -14.654, 16.536], [-7.32, -18.535, 16.555], [-7.291, -22.35, 16.528], [-9.928, -2.562, 16.508], [-9.859, -6.51, 16.497], [-9.88, -10.542, 16.516], [-4.276, -14.624, 16.396], [-4.447, -18.414, 16.617], [-4.469, -22.456, 16.618], [-5.745, -0.47, 16.532], [-5.703, -4.671, 16.514], [-5.569, -8.458, 16.467], [-5.698, -12.614, 16.521], [-5.825, -16.599, 16.588], [-5.866, -20.398, 16.549], [-8.555, -0.566, 16.504], [-8.485, -4.537, 16.309], [-8.43, -8.632, 16.636], [-8.422, -12.542, 16.347], [-8.576, -16.604, 16.714], [-8.738, -20.499, 16.48], [-7.07, -0.615, 18.607], [-7.074, -4.598, 18.592], [-7.056, -8.59, 18.66], [-7.113, -12.567, 18.598], [-7.184, -16.544, 18.684], [-7.258, -20.496, 18.652], [-9.883, -0.608, 18.621], [-9.872, -4.59, 18.604], [-9.885, -8.587, 18.657], [-4.294, -12.569, 18.58], [-4.389, -16.528, 18.683], [-4.443, -20.496, 18.666], [-5.663, -2.611, 18.6], [-5.661, -6.588, 18.646], [-5.682, -10.577, 18.614], [-5.735, -14.548, 18.617], [-5.838, -18.523, 18.683], [-5.856, -22.488, 18.642], [-8.466, -2.608, 18.578], [-8.476, -6.588, 18.647], [-8.493, -10.594, 18.619], [-8.559, -14.54, 18.633], [-8.643, -18.542, 18.698], [-8.66, -22.473, 18.642], [-7.064, -2.611, 20.752], [-7.095, -6.589, 20.752], [-7.127, -10.568, 20.752], [-7.159, -14.547, 20.752], [-7.19, -18.526, 20.752], [-7.222, -22.504, 20.752], [-9.876, -2.611, 20.752], [-9.908, -6.589, 20.752], [-9.94, -10.568, 20.752], [-4.346, -14.547, 20.752], [-4.378, -18.526, 20.752], [-4.409, -22.504, 20.752], [-5.642, -0.621, 20.752], [-5.673, -4.6, 20.752], [-5.705, -8.579, 20.752], [-5.736, -12.557, 20.752], [-5.768, -16.536, 20.752], [-5.8, -20.515, 20.752], [-8.454, -0.621, 20.752], [-8.486, -4.6, 20.752], [-8.517, -8.579, 20.752], [-8.549, -12.557, 20.752], [-8.581, -16.536, 20.752], [-8.612, -20.515, 20.752], [-7.048, -0.621, 22.834], [-7.08, -4.6, 22.834], [-7.111, -8.579, 22.834], [-7.143, -12.557, 22.834], [-7.174, -16.536, 22.834], [-7.206, -20.515, 22.834], [-9.86, -0.621, 22.834], [-9.892, -4.6, 22.834], [-9.924, -8.579, 22.834], [-4.33, -12.557, 22.834], [-4.362, -16.536, 22.834], [-4.394, -20.515, 22.834], [-5.657, -2.611, 22.834], [-5.689, -6.589, 22.834], [-5.721, -10.568, 22.834], [-5.752, -14.547, 22.834], [-5.784, -18.526, 22.834], [-5.816, -22.504, 22.834], [-8.47, -2.611, 22.834], [-8.502, -6.589, 22.834], [-8.533, -10.568, 22.834], [-8.565, -14.547, 22.834], [-8.597, -18.526, 22.834], [-8.628, -22.504, 22.834]]}, "notes_on_the_results": {"warnings": ["Some of the ceramic's atoms have moments in the joined cell, so its bare slab was relaxed with spin too, from those moments. That lowered it by 0.05 J/m², with moments that ended at up to 0.57 μB. The work to part allows for this, though only roughly, since the two cells' moments needn't be arranged alike. The ceramic's surface energy doesn't."]}, "run_times": ["search of a film's placings with PET-MAD (216 atoms): 439 s on 16 vCPUs (AMD EPYC).", "r²SCAN+rVV10 relaxation of a slab in our DFT code, 4 runs (120 to 216 atoms): 2,144 to 6,253 s each on 60 vCPUs (AMD EPYC, Intel Xeon).", "r²SCAN+rVV10 relaxation of a slab in our DFT code (216 atoms): 3,454 s on 60 vCPUs (AMD EPYC).", "r²SCAN+rVV10 relaxation of a slab in our DFT code, 6 runs (96 to 120 atoms): 71 to 1,170 s each on 16 vCPUs (AMD EPYC)."]}